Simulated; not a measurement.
{"formula": "C8H24Ge2InP", "space_group": "P-1", "property": "electric field gradients and quadrupole couplings", "method": {"name": "r²SCAN+rVV10", "program": "dft", "known_error": "In our tests on 74 crystals, 83 quadrupole couplings of various elements lay typically 10% from the measured ones, and within 25% four times in five, though small ones can be far off."}, "notes": ["The gradients are for atoms at rest. Vzz is the tensor's principal value of largest size. A coupling is the size of eQVzz/h, for the isotope's tabulated quadrupole moment Q (Stone, IAEA, INDC(NDS)-0833, 2021). A site's number counts its element's sites in the structure's order.", "Spin–orbit coupling is left out, which can move the gradients at and beside In. In our tests it moved some heavy elements' by next to nothing, and Bi's in Bi₂Se₃ by over half.", "Our tests had no ²H. Where water or a CH₃, NH₃ or NH₄ group turns, a measured coupling is an average, and can be far smaller.", "The remaining notes are on the crystal's structure and ground state.", "In a crystal of molecules, the gap in r²SCAN+rVV10 was typically 35 to 45% narrower than by G₀W₀ in our tests."], "caution": "Some of these results are doubtful; see the notes after them.", "values": {"sites": {"In": {"Vzz_1e21_V_per_m2": -26.0, "asymmetry": 0.85, "Vzz_axis": "at 31° to its shortest bond (to C)", "isotope": "115In", "quadrupole_coupling_size_MHz": 485, "highest_NQR_line_MHz": 75.9}, "Ge1": {"Vzz_1e21_V_per_m2": 8.86, "asymmetry": 0.05, "isotope": "73Ge", "quadrupole_coupling_size_MHz": 42.0, "highest_NQR_line_MHz": 6.99}, "Ge2": {"Vzz_1e21_V_per_m2": 8.76, "asymmetry": 0.15, "isotope": "73Ge", "quadrupole_coupling_size_MHz": 41.5, "highest_NQR_line_MHz": 6.91}, "C1": {"Vzz_1e21_V_per_m2": 0.077, "asymmetry": 0.26}, "C2": {"Vzz_1e21_V_per_m2": -0.51, "asymmetry": 0.34}, "C3": {"Vzz_1e21_V_per_m2": -0.15, "asymmetry": 0.97}, "C4": {"Vzz_1e21_V_per_m2": -0.179, "asymmetry": 0.91}, "C5": {"Vzz_1e21_V_per_m2": -0.59, "asymmetry": 0.33}, "C6": {"Vzz_1e21_V_per_m2": -0.22, "asymmetry": 0.61}, "C7": {"Vzz_1e21_V_per_m2": 0.3, "asymmetry": 0.49}, "C8": {"Vzz_1e21_V_per_m2": -0.161, "asymmetry": 0.73}, "P": {"Vzz_1e21_V_per_m2": -3.94, "asymmetry": 0.9}, "H1": {"Vzz_1e21_V_per_m2": 2.89, "asymmetry": 0.03, "isotope": "2H", "quadrupole_coupling_size_MHz": 0.2, "highest_NQR_line_MHz": 0.151}, "H2": {"Vzz_1e21_V_per_m2": 2.88, "asymmetry": 0.03, "isotope": "2H", "quadrupole_coupling_size_MHz": 0.199, "highest_NQR_line_MHz": 0.15}, "H3": {"Vzz_1e21_V_per_m2": 2.91, "asymmetry": 0.02, "isotope": "2H", "quadrupole_coupling_size_MHz": 0.201, "highest_NQR_line_MHz": 0.152}, "H4": {"Vzz_1e21_V_per_m2": 2.95, "asymmetry": 0.05, "isotope": "2H", "quadrupole_coupling_size_MHz": 0.204, "highest_NQR_line_MHz": 0.155}, "H5": {"Vzz_1e21_V_per_m2": 2.93, "asymmetry": 0.04, "isotope": "2H", "quadrupole_coupling_size_MHz": 0.202, "highest_NQR_line_MHz": 0.154}, "H6": {"Vzz_1e21_V_per_m2": 2.92, "asymmetry": 0.02, "isotope": "2H", "quadrupole_coupling_size_MHz": 0.202, "highest_NQR_line_MHz": 0.152}, "H7": {"Vzz_1e21_V_per_m2": 2.85, "asymmetry": 0.02, "isotope": "2H", "quadrupole_coupling_size_MHz": 0.197, "highest_NQR_line_MHz": 0.149}, "H8": {"Vzz_1e21_V_per_m2": 2.89, "asymmetry": 0.03, "isotope": "2H", "quadrupole_coupling_size_MHz": 0.2, "highest_NQR_line_MHz": 0.151}, "H9": {"Vzz_1e21_V_per_m2": 2.9, "asymmetry": 0.02, "isotope": "2H", "quadrupole_coupling_size_MHz": 0.2, "highest_NQR_line_MHz": 0.151}, "H10": {"Vzz_1e21_V_per_m2": 2.94, "asymmetry": 0.05, "isotope": "2H", "quadrupole_coupling_size_MHz": 0.203, "highest_NQR_line_MHz": 0.155}, "H11": {"Vzz_1e21_V_per_m2": 2.86, "asymmetry": 0.02, "isotope": "2H", "quadrupole_coupling_size_MHz": 0.198, "highest_NQR_line_MHz": 0.149}, "H12": {"Vzz_1e21_V_per_m2": 2.91, "asymmetry": 0.05, "isotope": "2H", "quadrupole_coupling_size_MHz": 0.201, "highest_NQR_line_MHz": 0.153}, "H13": {"Vzz_1e21_V_per_m2": 2.94, "asymmetry": 0.05, "isotope": "2H", "quadrupole_coupling_size_MHz": 0.203, "highest_NQR_line_MHz": 0.155}, "H14": {"Vzz_1e21_V_per_m2": 2.88, "asymmetry": 0.02, "isotope": "2H", "quadrupole_coupling_size_MHz": 0.199, "highest_NQR_line_MHz": 0.15}, "H15": {"Vzz_1e21_V_per_m2": 2.89, "asymmetry": 0.02, "isotope": "2H", "quadrupole_coupling_size_MHz": 0.2, "highest_NQR_line_MHz": 0.151}, "H16": {"Vzz_1e21_V_per_m2": 2.91, "asymmetry": 0.02, "isotope": "2H", "quadrupole_coupling_size_MHz": 0.201, "highest_NQR_line_MHz": 0.151}, "H17": {"Vzz_1e21_V_per_m2": 2.85, "asymmetry": 0.02, "isotope": "2H", "quadrupole_coupling_size_MHz": 0.197, "highest_NQR_line_MHz": 0.149}, "H18": {"Vzz_1e21_V_per_m2": 2.93, "asymmetry": 0.05, "isotope": "2H", "quadrupole_coupling_size_MHz": 0.202, "highest_NQR_line_MHz": 0.155}, "H19": {"Vzz_1e21_V_per_m2": 2.89, "asymmetry": 0.02, "isotope": "2H", "quadrupole_coupling_size_MHz": 0.2, "highest_NQR_line_MHz": 0.151}, "H20": {"Vzz_1e21_V_per_m2": 2.85, "asymmetry": 0.02, "isotope": "2H", "quadrupole_coupling_size_MHz": 0.197, "highest_NQR_line_MHz": 0.149}, "H21": {"Vzz_1e21_V_per_m2": 2.88, "asymmetry": 0.02, "isotope": "2H", "quadrupole_coupling_size_MHz": 0.199, "highest_NQR_line_MHz": 0.15}, "H22": {"Vzz_1e21_V_per_m2": 2.89, "asymmetry": 0.02, "isotope": "2H", "quadrupole_coupling_size_MHz": 0.2, "highest_NQR_line_MHz": 0.151}, "H23": {"Vzz_1e21_V_per_m2": 2.88, "asymmetry": 0.02, "isotope": "2H", "quadrupole_coupling_size_MHz": 0.199, "highest_NQR_line_MHz": 0.15}, "H24": {"Vzz_1e21_V_per_m2": 2.85, "asymmetry": 0.01, "isotope": "2H", "quadrupole_coupling_size_MHz": 0.197, "highest_NQR_line_MHz": 0.148}}}, "structure": {"cell": {"a": 9.174, "b": 9.275, "c": 9.533, "alpha": 77.72, "beta": 83.12, "gamma": 66}, "sites": [["In", "2i", 0.0472, 0.1594, 0.0676], ["Ge", "2i", 0.19, 0.1186, 0.6503], ["Ge", "2i", 0.2471, 0.6883, 0.2541], ["C", "2i", 0.118, 0.157, 0.4555], ["C", "2i", 0.1322, 0.6187, 0.8746], ["C", "2i", 0.2538, 0.2901, 0.6697], ["C", "2i", 0.2209, 0.4847, 0.2965], ["C", "2i", 0.2977, 0.1179, 0.0771], ["C", "2i", 0.315, 0.7254, 0.425], ["C", "2i", 0.3728, 0.9142, 0.6909], ["C", "2i", 0.4087, 0.6842, 0.1006], ["P", "2i", 0.0079, 0.8918, 0.1781], ["H", "2i", 0.0211, 0.2749, 0.4314], ["H", "2i", 0.0771, 0.066, 0.4414], ["H", "2i", 0.1541, 0.4066, 0.6514], ["H", "2i", 0.2005, 0.6405, 0.7764], ["H", "2i", 0.0705, 0.5457, 0.8566], ["H", "2i", 0.1429, 0.4801, 0.3915], ["H", "2i", 0.2168, 0.155, 0.3785], ["H", "2i", 0.1691, 0.4692, 0.2065], ["H", "2i", 0.225, 0.735, 0.5121], ["H", "2i", 0.2155, 0.5501, 0.9602], ["H", "2i", 0.2959, 0.27, 0.7772], ["H", "2i", 0.3076, 0.2315, 0.076], ["H", "2i", 0.3491, 0.0353, 0.1752], ["H", "2i", 0.3499, 0.2928, 0.5911], ["H", "2i", 0.336, 0.8359, 0.4002], ["H", "2i", 0.3404, 0.8139, 0.689], ["H", "2i", 0.3368, 0.3853, 0.3166], ["H", "2i", 0.3673, 0.067, -0.0144], ["H", "2i", 0.373, 0.6705, 0.0008], ["H", "2i", 0.4176, 0.8995, 0.7961], ["H", "2i", 0.4297, 0.7943, 0.0818], ["H", "2i", 0.4262, 0.6259, 0.4607], ["H", "2i", 0.4684, 0.9121, 0.6099], ["H", "2i", 0.4799, 0.4169, 0.8669]], "relaxed_in": "r²SCAN+rVV10", "starting_structure": "a calculated one from the Materials Project"}, "ground_state": {"method": "r²SCAN+rVV10", "program": "dft", "energy_above_hull_meV_per_atom": 91, "magnetic_order": "none"}, "notes_on_the_results": {"notes": ["By Löwdin's projections, In's p orbital along the axis of Vzz holds 0.56 electrons, and the two across it 0.46 each on average. These counts move charge from anions to cations, so they compare only between sites with like neighbours, and to about 0.03 electron. In our tests an imbalance of under 0.2 electron followed the gradient poorly.", "Where the asymmetry is near 1, Vzz's sign and axis say little.", "The remaining notes are on the crystal's structure and ground state.", "The crystal's relaxation moved far from the starting structure."]}, "run_times": {"this_property": ["r²SCAN+rVV10 single point with electric field gradients (72 atoms, 60 k-points): 18 s on 16 vCPUs (AMD EPYC).", "r²SCAN+rVV10 single point (72 atoms, 60 k-points): 56 s on 16 vCPUs (Intel Xeon).", "Together these used 20 vCPU-minutes."]}}